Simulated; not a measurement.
{"formula": "Rb3Ag2NiCl8", "space_group": "P-3m1", "property": "plasma frequency and Fermi velocity", "method": {"name": "r²SCAN+U+rVV10 (U = 2.4 eV on Ni)", "program": "The DFT code and BoltzTraP2 26.3.1", "known_error": "In our tests on 28 metals, its plasma frequencies missed the measured ones by 13% in the median and were mostly too high, most of all in the magnets Fe and FeSn, at 1.7 and 2.6 times the measured."}, "notes": ["BoltzTraP2 interpolated the bands from 181 irreducible k-points. The sums over the Fermi surface are at 300 K, without spin–orbit coupling. The plasma frequency is Drude's, unscreened. All electrons are taken to have one mean free path λ, which isn't calculated. Correlations that make electrons heavier are left out.", "These figures depend on the U, and this method can leave a real Mott insulator metallic.", "These are the figures of the magnetic order that is given, and can change much with that order.", "The remaining notes are on the crystal's structure and ground state.", "r²SCAN+U+rVV10 can choose the wrong magnetic order, or give one to a crystal that really has none."], "caution": "Some of these results are doubtful; see the notes after them.", "structure": {"cell": {"a": 6.855, "c": 9.479}, "sites": [["Rb", "1a", 0, 0, 0], ["Rb", "2d", "1/3", "2/3", 0.3831], ["Ag", "2d", "1/3", "2/3", 0.8083], ["Ni", "1b", 0, 0, 0.5], ["Cl", "2d", "1/3", "2/3", 0.0587], ["Cl", "6i", 0.1582, 0.8418, 0.6532]], "relaxed_in": "r²SCAN+U+rVV10 (U = 2.4 eV on Ni)", "starting_structure": "a calculated one from the Alexandria database"}, "values": {"plasma_frequency_eV": 0.77, "rms_fermi_velocity_1e5_m_per_s": 1.94, "resistivity_times_mean_free_path_1e-16_ohm_m2": 173, "lowest_plasma_frequency_eV": 0.18, "highest_plasma_frequency_eV": 0.94, "resistivity_times_mean_free_path_along_best_axis_1e-16_ohm_m2": 118, "resistivity_times_mean_free_path_along_worst_axis_1e-16_ohm_m2": null, "spin_polarisation_of_current_percent": 100}, "ground_state": {"method": "r²SCAN+U+rVV10", "program": "dft", "energy_above_hull_meV_per_atom": 110, "magnetic_order": "ferromagnetic", "kind_of_order_is_decided_in_this_method": false}, "notes_on_the_results": {"notes": ["The plasma frequency is 0.94 eV in the ab plane and 0.18 along c, with a root mean square of 0.77.", "The resistivity times λ is 118 × 10⁻¹⁶ Ω m² in the ab plane and 2400 along c, with a harmonic mean of 173. A product of over 999 isn't given as a value, since it is only rough, and the k-mesh's noise can make it far too low.", "The mean plasma frequency is 0.77 eV for the majority spin and 0.00 eV for the minority spin, which add in squares. In these sums the two spins have 0.17 and 0.00 states per eV and atom. With one relaxation time, the current's spin polarisation is 100%, in favour of the majority spin.", "A plasma frequency under 0.2 eV may be mostly the k-mesh's noise.", "The remaining notes are on the crystal's structure and ground state.", "The magnetic order is undecided, since the lowest states are too close to rank with confidence.", "The ground state's Fermi level lies about 0.2 eV below a gap of about 1.8 eV, with 1 hole between them for every 14 atoms.", "The crystal comes out as a metal with its U, which suits insulators: a U favours moments, and an order of charges or orbitals that would open a gap can be missed."]}, "run_times": {"this_property": ["r²SCAN+U+rVV10 single point with band energies, 5 runs (14 atoms, 288 k-points, spin-polarised): from 39 s (bands at 31 k-points) to 1.8 min (bands at 181 k-points) on 16 vCPUs (Intel Xeon), summing to 5.5 min.", "BoltzTraP2, band interpolation and Boltzmann transport, 3 runs (14 atoms, 7 bands): from 2 s (80 irreducible k-points) to 4 s (181 irreducible k-points) on 4 vCPUs (AMD EPYC), summing to 9 s.", "Together these used 89 vCPU-minutes."]}}